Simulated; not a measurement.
{"formula": "ZnRhF7", "space_group": "Imma", "property": "band gap and magnetic moments under pressure", "method": {"name": "r²SCAN, from cells of slightly less and more volume with the shape and atoms relaxed, at 0 K", "program": "dft", "known_error": "In our tests of r²SCAN on nine mostly stiff crystals without moments, the gap's dE/d ln V was on average 1.0 eV from the measured one and its dE/dP 7 meV per GPa, though a soft crystal's error per GPa can be many times that, and those tests say nothing of a magnet's slopes."}, "notes": ["The remaining notes are on the crystal's structure and ground state.", "r²SCAN can choose the wrong magnetic order, or give one to a crystal that really has none."], "caution": "Some of these results are doubtful; see the notes after them.", "structure": {"cell": {"a": 7.184, "b": 11.175, "c": 6.525}, "sites": [["Zn", "4c", 0.25, 0.25, 0.25], ["Rh", "4a", 0, 0, 0], ["F", "4e", 0, 0.25, 0.3416], ["F", "8h", 0, -0.0271, 0.2739], ["F", "16j", 0.1882, 0.1185, 1.0336]], "relaxed_in": "r²SCAN", "starting_structure": "a calculated one from the Open Quantum Materials Database"}, "values": {"gap_slope_with_pressure_meV_per_GPa": -36.8, "gap_slope_with_log_volume_eV": 0.4, "least_direct_gap_slope_with_log_volume_eV": 0.33, "log_moment_slope_with_log_volume": 0.12, "hydrostatic_bulk_modulus_GPa": 10.9}, "ground_state": {"method": "r²SCAN", "program": "dft", "energy_above_hull_meV_per_atom": 0, "band_gap_eV": 0.59, "magnetic_order": "antiferromagnetic", "kind_of_order_is_decided_in_this_method": false}, "notes_on_the_results": {"notes": ["With 2% less and more volume (steps of 0.02 in ln V), and the shape and atoms relaxed, in the same magnetic order, the pressure changes by +0.26 and −0.17 GPa, which is a bulk modulus of 10.9 GPa. Each 1% of volume changes a by 0.00%, b by −0.03% and c by 1.03%.", "The r²SCAN gap changes by −8 meV when squeezed and by +8 meV when stretched, so dE/d ln V is 0.40 eV and dE/dP is −36.8 meV per GPa.", "The least direct gap changes by −7 meV when squeezed and by +7 meV when stretched, so its dE/d ln V is 0.33 eV and its dE/dP is −30.6 meV per GPa.", "The integral of the spin density's size, which is 0.23 μB per atom, changes by −0.23% when squeezed and by +0.24% when stretched, so d ln m/d ln V is 0.12.", "A slope of under 1 eV in the volume is within the method's error, so even its sign is unsure.", "The remaining notes are on the crystal's structure and ground state.", "The crystal's relaxation moved far from the starting structure.", "The magnetic order is undecided, since the lowest states are too close to rank with confidence.", "The gap depends on the order: in r²SCAN and on the same k-points, another state, with a net moment of 2.0 μB per formula unit, has a gap that is 0.14 eV narrower.", "Without a U, the gap in r²SCAN of a compound with moments on an open d shell can be several times too narrow.", "The ground state leaves out spin–orbit coupling, which is strong on Rh, and can change or remove the moments, and with them the order and any gap."]}, "run_times": {"this_property": ["r²SCAN relaxation in a fixed cell, 8 runs (36 atoms, 72 k-points, spin-polarised): from 32 s (2 steps) to 64 s (6 steps) on 16 vCPUs (AMD EPYC), summing to 6.2 min.", "r²SCAN single point with band energies, 3 runs (36 atoms, 72 k-points, bands at 34 k-points, spin-polarised): 34 to 42 s each on 16 vCPUs (AMD EPYC), summing to 1.9 min.", "Together these used 2.2 vCPU-hours."]}}